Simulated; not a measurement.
{"formula": "Cd3P2", "space_group": "P4_2/nmc", "property": "a calculation that gave no result", "of": "the gap in a hybrid that is tuned to an exact condition in this crystal", "method": {"name": "an optimally tuned hybrid, starting from the crystal as relaxed in r²SCAN", "program": "Our DFT code; Quantum ESPRESSO 7.5 and the patched development version 8.0dev_s227 for the tuning; Wannier90 4.0.3", "in_general": "It is a PBE-based variant of Wing et al.'s hybrid (arXiv:2012.03278). Exact exchange has a share 1/ε∞ at long range. At short range it is tuned until removing an electron from a valence Wannier function costs its level's depth. Elements beyond Ni bring spin–orbit coupling. On 16 simple solids' measured cells, ours missed measured gaps by 0.13 eV on average, 0.4 at worst, allowing for omitted zero-point motion. Quantum ESPRESSO gives the energies, Wannier90 the function, pydefect the images' term and our DFT code the bands. Our own scripts find the share and the function's level and spread, and take spin–orbit coupling and off-mesh edges from a simpler hybrid.", "caveats": ["This is the tetragonal Cd₃P₂, of the Zn₃P₂ type. It has also been described as cubic."]}, "notes": ["Its times may leave out other runs that it had begun."], "structure": {"origin_choice": 2, "cell": {"a": 8.788, "c": 12.341}, "sites": [["Cd", "8g", 0.25, 0.0398, 0.1325], ["Cd", "8g", 0.25, 0.5068, 0.3998], ["Cd", "8g", 0.25, 0.5355, 0.8511], ["P", "4c", 0.75, 0.25, 0.0073], ["P", "4d", 0.25, 0.25, 0.4906], ["P", "8f", 0.0075, 0.9925, 0.25]], "relaxed_in": "r²SCAN", "starting_structure": "a calculated one from the Materials Project"}, "notes_on_the_results": {"notes": ["The electrons did not reach self-consistency in the tuning's supercell."]}, "run_times": {"this_calculation": ["Quantum ESPRESSO and Wannier90, range-separated hybrid ΔSCF removal energy of a Wannier function, from a neutral and a charged supercell, with its SCF unconverged (reduced cutoffs): 57 min on 16 vCPUs (Intel Xeon).", "Quantum ESPRESSO, PBEsol ground state, unfinished (40 atoms): 9.7 min on 16 vCPUs (Intel Xeon)."]}}